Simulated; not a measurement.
{"formula": "Ba6Sb3IBr2", "space_group": "C2/m", "property": "electric field gradients and quadrupole couplings", "method": {"name": "r²SCAN+rVV10", "program": "dft", "known_error": "In our tests on 74 crystals, 83 quadrupole couplings of various elements lay typically 10% from the measured ones, and within 25% four times in five, though small ones can be far off."}, "notes": ["The gradients are for atoms at rest. Vzz is the tensor's principal value of largest size. A coupling is the size of eQVzz/h, for the isotope's tabulated quadrupole moment Q (Stone, IAEA, INDC(NDS)-0833, 2021). A site's number counts its element's sites in the structure's order.", "Spin–orbit coupling is left out, which can move the gradients at and beside Sb and I. In our tests it moved some heavy elements' by next to nothing, and Bi's in Bi₂Se₃ by over half.", "The remaining notes are on the crystal's structure and ground state.", "Without spin–orbit coupling, a narrow gap in r²SCAN+rVV10 of a compound of Sb, Te, Hg or Tl can be too wide as well as too narrow.", "With spin–orbit coupling a gap in r²SCAN+rVV10 is usually too narrow, so it needn't be nearer the real one than the gap without."], "structure": {"cell": {"a": 21.368, "b": 5.021, "c": 9.769, "beta": 100.93}, "sites": [["Ba", "4i", 0.163, 0, 0.0936], ["Ba", "4i", 0.1731, 0, 0.5752], ["Ba", "4i", 0.4968, 0, 0.7662], ["Sb", "2a", 0, 0, 0], ["Sb", "4i", 0.3344, 0, 0.6672], ["I", "2c", 0, 0, 0.5], ["Br", "4i", 0.3325, 0, 0.1654]], "relaxed_in": "r²SCAN+rVV10", "starting_structure": "a calculated one from the Alexandria database"}, "values": {"sites": {"Ba1": {"Vzz_1e21_V_per_m2": 4.83, "asymmetry": 0.02, "isotope": "137Ba", "quadrupole_coupling_size_MHz": 27.6, "highest_NQR_line_MHz": 13.8}, "Ba2": {"Vzz_1e21_V_per_m2": 5.01, "asymmetry": 0.34, "isotope": "137Ba", "quadrupole_coupling_size_MHz": 28.6, "highest_NQR_line_MHz": 14.6}, "Ba3": {"Vzz_1e21_V_per_m2": 4.71, "asymmetry": 0.27, "isotope": "137Ba", "quadrupole_coupling_size_MHz": 26.9, "highest_NQR_line_MHz": 13.6}, "Sb1": {"Vzz_1e21_V_per_m2": 5.71, "asymmetry": 0.17, "isotope": "121Sb", "quadrupole_coupling_size_MHz": 75.0, "highest_NQR_line_MHz": 22.4}, "Sb2": {"Vzz_1e21_V_per_m2": 5.3, "asymmetry": 0.11, "isotope": "121Sb", "quadrupole_coupling_size_MHz": 69.6, "highest_NQR_line_MHz": 20.8}, "I": {"Vzz_1e21_V_per_m2": -7.33, "asymmetry": 0.18, "isotope": "127I", "quadrupole_coupling_size_MHz": 122, "highest_NQR_line_MHz": 36.3}, "Br": {"Vzz_1e21_V_per_m2": -3.94, "asymmetry": 0.11, "Vzz_axis": "at 55° to its shortest bond (to Ba)", "isotope": "79Br", "quadrupole_coupling_size_MHz": 29.4, "highest_NQR_line_MHz": 14.7}}}, "ground_state": {"method": "r²SCAN+rVV10", "program": "dft", "energy_above_hull_meV_per_atom": 29, "magnetic_order": "none"}, "notes_on_the_results": {"notes": ["By Löwdin's projections, Br's p orbital along the axis of Vzz holds 1.82 electrons, and the two across it 1.82 each on average. These counts move charge from anions to cations, so they compare only between sites with like neighbours, and to about 0.03 electron. In our tests an imbalance of under 0.2 electron followed the gradient poorly."]}, "run_times": {"this_property": ["r²SCAN+rVV10 single point with electric field gradients (12 atoms, 80 k-points): 6 s on 16 vCPUs (AMD EPYC).", "r²SCAN+rVV10 single point (12 atoms, 80 k-points): 29 s on 16 vCPUs (Intel Xeon).", "Together these used 9.3 vCPU-minutes."]}}